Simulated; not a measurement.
{"formula": "LaYRu", "space_group": "I4mm", "property": "plasma frequency and Fermi velocity", "method": {"name": "r²SCAN+rVV10", "program": "The DFT code and BoltzTraP2 26.3.1", "known_error": "In our tests on 28 metals, its plasma frequencies missed the measured ones by 13% in the median and were mostly too high, most of all in the magnets Fe and FeSn, at 1.7 and 2.6 times the measured."}, "notes": ["BoltzTraP2 interpolated the bands from 244 irreducible k-points. The sums over the Fermi surface are at 300 K, without spin–orbit coupling. The plasma frequency is Drude's, unscreened. All electrons are taken to have one mean free path λ, which isn't calculated. Correlations that make electrons heavier are left out."], "values": {"plasma_frequency_eV": 2.42, "rms_fermi_velocity_1e5_m_per_s": 3.56, "resistivity_times_mean_free_path_1e-16_ohm_m2": 32.2, "lowest_plasma_frequency_eV": 2.4, "highest_plasma_frequency_eV": 2.44, "resistivity_times_mean_free_path_along_best_axis_1e-16_ohm_m2": 29.2, "resistivity_times_mean_free_path_along_worst_axis_1e-16_ohm_m2": 40.3}, "structure": {"cell": {"a": 3.439, "c": 13.642}, "sites": [["La", "2a", 0, 0, 0], ["Y", "2a", 0, 0, 0.2479], ["Ru", "2a", 0, 0, 0.63]], "relaxed_in": "r²SCAN+rVV10", "starting_structure": "a calculated one from the Alexandria database"}, "ground_state": {"method": "r²SCAN+rVV10", "program": "dft", "energy_above_hull_meV_per_atom": 79, "magnetic_order": "none"}, "notes_on_the_results": {"notes": ["The plasma frequency is 2.44 eV in the ab plane and 2.40 along c, with a root mean square of 2.42. On their own k-mesh, these sums have 0.48 states per eV and atom at the Fermi level.", "The resistivity times λ is 29.2 × 10⁻¹⁶ Ω m² in the ab plane and 40.3 along c, with a harmonic mean of 32.2."]}, "run_times": {"this_property": ["r²SCAN+rVV10 single point with band energies, 3 runs (3 atoms, 512 k-points): from 10 s (bands at 108 k-points) to 28 s (bands at 320 k-points) on 4 vCPUs (Intel Xeon), summing to 51 s.", "BoltzTraP2, band interpolation and Boltzmann transport, 2 runs (3 atoms, 4 bands): 3 s (244 irreducible k-points) and 4 s (108 irreducible k-points) on 4 vCPUs.", "Together these used 3.9 vCPU-minutes."]}}